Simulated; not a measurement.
{"formula": "V5In", "space_group": "Cmmm", "property": "magnetic ground state among collinear orders", "method": {"name": "r²SCAN", "program": "dft", "known_error": "On metals of V to Ni other than oxides and halides in our tests, it told rightly whether a magnet has a net moment or is an antiferromagnet in 82 of 96, made strong magnets' net moments 14% too large on average, and gave moments to 13 of 22 that have no magnetic order. Its competing phases and elements may have used one too. Put on one zero, their energies agreed within 0.13 meV per atom in nine of ten, but about one magnetic run in fifty ended in another state."}, "notes": ["The moments are spins alone, and a site's is that within a sphere whose radius is about 0.4 of its atom's shortest bond.", "A label such as V1 counts that element's sites, in the structure's order.", "r²SCAN can give a metal moments that are too large, or that the real one lacks, and can choose the wrong order.", "r²SCAN's large moments on V made several metals' volumes over 5% too large in our tests."], "caution": "Some of these results are doubtful; see the notes after them.", "values": {"magnetic_order": "antiferromagnetic", "kind_of_order_is_decided_in_this_method": true, "net_moment_μB_per_formula_unit": 0.0, "site_moments_μB": {"V1": [1.66, -1.66], "V2": [1.31, -1.31]}, "list_of_orders": [{"order": "the ground state's order (spins opposed in all of the V2–V2 pairs at 2.80 Å, all of the V1–V1 pairs at 3.13 Å and all of the V1–V2 pairs at 3.24 Å)", "energy_meV_per_magnetic_atom": -73}, {"order": "spins opposed in all of the V1–V1 pairs at 3.13 Å (1.2 μB on only 1/5 of the V)", "energy_meV_per_magnetic_atom": -12.3}, {"order": "spins opposed in all of the V2–V2 pairs at 2.80 Å, all of the V1–V1 pairs at 3.13 Å and none of the V1–V2 pairs at 3.24 Å (0.3 to 0.8 μB on only 3/5 of the V)", "energy_meV_per_magnetic_atom": -4.6}, {"order": "spins opposed in all of the V1–V3 pairs at 2.62 Å and none of the V1–V1 pairs at 3.13 Å (0.4 to 0.8 μB on only 3/5 of the V)", "energy_meV_per_magnetic_atom": 0}]}, "structure": {"cell": {"a": 4.463, "b": 12.791, "c": 3.134}, "sites": [["V", "2a", 0, 0, 0], ["V", "4i", 0, 0.3163, 0], ["V", "4j", 0, 0.1645, 0.5], ["In", "2c", 0.5, 0, 0.5]], "relaxed_in": "r²SCAN", "starting_structure": "a calculated one from the Alexandria database"}, "ground_state": {"method": "r²SCAN", "program": "dft", "energy_above_hull_meV_per_atom": 17}, "notes_on_the_results": {"notes": ["By their coarse meshes of k-points, the list's energies can be several meV off.", "Spins are opposed in all of the V2–V2 pairs at 2.80 Å and in all of the V1–V1 pairs at 3.13 Å.", "This is the lowest state found from 40 collinear starts. The list's distances and energies, per magnetic atom, are from rougher runs with fewer k-points, on one structure close to the final one. With the two compared states relaxed and with the full k-points, this state lies 55 meV per magnetic atom below parallel spins. The list leaves out further states, from −1.5 up. The atoms that count as magnetic here are 3/5 of the V.", "In the relaxed state with parallel spins, an ion's moment is under half of its size here, so that difference isn't a coupling of the spins."]}}